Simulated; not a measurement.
{"material": "amorphous Si₆₃B₃₇ oxynitride with 52% N", "nominal_atomic_percent": {"B": 15.16, "N": 30.69, "O": 28.33, "Si": 25.81}, "how_its_cells_were_made": "The learned potential PET-MAD-S 1.6 cooled 6 melts of about 102 atoms (starting temperature 3700 to 4200 K) at 100 to 120 K/ps, with its pressure corrected to DFT's, to 45% of their starting temperature, and then to 300 K in a few ps. VASP, in r²SCAN+rVV10 without spin, then relaxed each glass's atoms and volume at 0 K. Springs kept the hot anions from pairing. So fast a quench leaves more disorder than a real glass has, and the composition may really crystallise or unmix.", "cell": "Number 1 of 6. One cell's values scatter about the glass's.", "atoms_in_the_cell": {"B": 15, "N": 31, "O": 28, "Si": 26}, "structure": {"method": "A learned potential's quench, last relaxed in r²SCAN+rVV10 by our DFT code.", "cubic_cell_side_angstrom": 10.469, "positions_angstrom": {"B": [[1.84, 5.46, 5.41], [0.82, 2.24, 7.8], [7.66, 1.59, 0.96], [0.26, 3.73, 5.86], [4.96, 4.09, 5.17], [6.22, 4.26, 3.13], [5.48, 8.16, 5.09], [6.59, 10.36, 4.84], [0.64, 7.56, 9.88], [3.34, 9.98, 1.12], [6.52, 8.47, 1.47], [0.14, 4.87, 3.54], [6.24, 9.6, 8.08], [6.0, 0.15, 1.73], [3.32, 7.4, 5.14]], "N": [[0.77, 4.66, 4.85], [7.05, 9.66, 2.14], [5.03, 4.66, 3.78], [8.75, 1.48, 1.91], [9.5, 8.72, 6.32], [4.77, 10.27, 1.11], [0.94, 7.76, 8.49], [2.84, 2.44, 0.51], [2.82, 8.03, 6.37], [3.73, 3.92, 8.41], [3.22, 6.59, 2.12], [2.83, 6.14, 4.63], [5.07, 1.68, 9.43], [7.11, 8.08, 0.24], [3.91, 3.17, 5.64], [7.84, 1.37, 9.99], [4.24, 8.24, 4.31], [5.19, 9.25, 9.02], [2.83, 10.31, 10.24], [10.23, 10.12, 2.62], [1.24, 3.05, 6.71], [2.16, 5.45, 6.84], [9.9, 2.09, 8.18], [6.64, 9.01, 5.29], [5.62, 0.94, 4.58], [2.71, 9.29, 2.18], [7.11, 8.52, 7.96], [6.4, 1.56, 1.8], [7.9, 6.41, 6.69], [0.28, 1.11, 0.12], [6.06, 6.12, 8.85]], "O": [[0.77, 5.25, 2.39], [7.4, 6.27, 4.12], [9.37, 3.51, 6.03], [1.51, 9.54, 4.55], [10.07, 8.21, 0.11], [5.39, 7.89, 1.91], [2.82, 4.03, 2.7], [1.86, 1.75, 8.57], [9.27, 4.65, 3.39], [5.98, 4.53, 5.98], [7.82, 0.55, 4.18], [0.76, 7.66, 2.77], [1.22, 10.05, 7.13], [8.5, 4.42, 8.41], [6.94, 3.27, 3.83], [6.89, 4.84, 2.09], [4.72, 4.45, 0.04], [8.68, 6.57, 9.38], [5.49, 6.97, 5.78], [8.73, 6.69, 1.74], [6.48, 0.37, 7.61], [3.29, 0.44, 5.83], [3.45, 1.64, 3.33], [1.06, 2.08, 2.49], [9.63, 9.95, 8.74], [3.47, 6.61, 8.85], [1.35, 6.68, 0.21], [7.22, 2.59, 7.56]], "Si": [[8.13, 5.63, 2.8], [9.5, 0.95, 9.39], [6.69, 1.75, 3.5], [3.93, 8.08, 2.63], [4.51, 0.08, 9.89], [10.41, 1.18, 1.76], [1.89, 1.24, 10.1], [4.51, 5.36, 9.1], [6.74, 5.94, 5.59], [7.73, 5.83, 8.3], [1.16, 9.19, 3.03], [4.07, 3.06, 9.89], [8.54, 10.4, 2.73], [6.22, 7.83, 9.24], [3.98, 1.55, 4.89], [2.26, 9.64, 5.98], [8.75, 3.14, 7.49], [8.68, 7.41, 0.27], [7.98, 8.21, 6.52], [3.53, 5.35, 3.25], [10.46, 9.06, 7.61], [6.63, 1.59, 8.68], [2.82, 3.82, 6.96], [1.51, 6.57, 1.82], [2.32, 6.97, 7.69], [2.61, 2.54, 2.23]]}}, "density": {"method": "The volume that VASP's r²SCAN+rVV10 gave after the learned potential's quench.", "known_error": "It was 4% from the measured density (root mean square) in 45 oxide glasses and dense films.", "g_per_cm3": 2.57}, "thermal_conductivity": {"method": "Calculated by the harmonic theory of Allen and Feldman, in r²SCAN+rVV10 without spin, by our plane-wave PAW DFT code. That relaxed the cell's atoms again at its volume, to 0.003 eV/Å, and found its force constants by perturbation theory, at 500 eV and Γ. They were interpolated to 4×4×4 wavevectors, with the long-ranged forces of the Born charges. A mode's diffusivity sums its couplings to the others by the heat flux, and we gave that sum's delta function a Gaussian's standard deviation of 2 meV, which is four spacings of the lower half of the modes. The modes have Bose–Einstein statistics, and the structure is frozen at every temperature. Anharmonicity, the long free paths of sound waves, any electrons' heat and a film's interfaces are left out.", "known_error": "It usually reads low, and it failed its check on films. For about 55 bulk oxide glasses at room temperature, it gave a median 0.8 of the measured value, and 0.65 to 1.1 for eight in ten. About a quarter of those were measured as diffusivities, which we multiplied by our own heat capacities. For 19 oxide and nitride films the median was 0.8 too, but that range was 0.5 to 1.6, and it predicted the changes between one laboratory's films no better than assuming none. In–Zn and In–Ga–Zn oxides read 0.45 to 0.75, and no oxide of Hf or Zr could be checked. Other temperatures are nearly unchecked, and the cold values can be much lower still, as Si₃N₄'s was at 100 K.", "at_300_k_w_per_m_k": 1.05, "along_x_y_and_z_at_300_k_w_per_m_k": [1.13, 1.05, 0.977], "by_temperature_w_per_m_k": {"100 K": 0.42, "150 K": 0.648, "200 K": 0.82, "250 K": 0.951, "300 K": 1.05, "400 K": 1.2, "500 K": 1.29, "600 K": 1.35}}, "dielectric_response": {"method": "Perturbation theory in r²SCAN+rVV10 by our DFT code, on a shifted 2×2×2 mesh, with the ions' part from the harmonic modes at Γ. One soft mode can dominate that part in a cell.", "known_error": "These weren't themselves checked against measurements. In 356 oxide cells both constants were a median 2% above those of a method in VASP, whose static constant erred by about 25% against measured oxides. That one was 1.6 to 1.8 times too high for five of nine films with much La or Zr, and only 0.4 to 0.6 of the four highest measured constants, those of Nb₂O₅, SrTa₂O₆, LaLuO₃ and a bismuth borate.", "electronic_dielectric_constant": 3.09, "static_dielectric_constant": 5.56, "mean_born_charges_e": {"B": 2.06, "N": -2.11, "O": -1.8, "Si": 3.26}}, "run_times": ["r²SCAN+rVV10 relaxation, perturbation theory with a field and Allen–Feldman sums in our DFT code (100 atoms): 325 s on 16 vCPUs (AMD EPYC)."]}